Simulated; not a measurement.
{"series": "BHI*, on the clean faces of conductors", "what_changes": "the face", "about": "These values are gathered from the members' own records, and the series may have further members that aren't given here. A pair of members is compared in the methods that have both. The methods disagree on it if two put it in opposite orders, each by more than any stated margin, and it's otherwise too close to tell if one is within that margin. Signs are counted likewise. A percentage is null where the mean size is within the margin. Agreement between methods doesn't show that they're right.", "quantities": [{"quantity": "the energy of BH3(g) + HI(g) → BHI* + 1.5 H2(g), in eV", "methods_and_checks": ["Plane-wave PAW DFT. rev-vdW-DF2 made the structures and vibrations, from starts that learned potentials proposed, and r²SCAN+rVV10, optB88-vdW and RPBE are single points on those structures. optB88-vdW is close kin to rev-vdW-DF2, so their agreement shows little, and RPBE has no dispersion, so it binds large fragments too weakly. A star marks what is adsorbed. Each fragment is alone in its cell on a clean face, where a film that grows is crowded and rough. Energies are electronic, with no zero-point energy unless they say so. Against 9 binding energies of H, O and small molecules on Ru, Rh and Ir, derived from measurements, the mean absolute error was 0.33 eV (29% of the mean size) in rev-vdW-DF2, 0.49 (43%) in r²SCAN+rVV10, 0.33 (29%) in optB88-vdW and 0.29 (25%) in RPBE. In rev-vdW-DF2, all of them were too strong. RPBE's error is mostly that of NH₃ and two alkanes, which it binds too weakly or not at all. In rev-vdW-DF2, 7 differences between them of over 0.2 eV (0.61 on average) were 25% off, and 100% had the right sign. So rev-vdW-DF2 missed our pass mark (0.2 eV and 25%, with differences under 50% off and 85% right in sign). Trends between faces are barely tested. No measured case had a halogen, a precursor or a large ligand, or was on Mo or a compound."], "members": [{"member": "Cu(111)", "note": "In DFT 2 of its 4 starts didn't stay whole, and the lowest of those became BH* + I*, so this minimum may be a high and short-lived one, whose energy is no guide to how strongly the face binds it.", "rev-vdW-DF2": -1.63, "r²SCAN+rVV10": -1.93, "optB88-vdW": -1.54, "RPBE": -0.84}, {"member": "Mo(110)", "note": "In DFT 1 of its 2 starts didn't stay whole, and the lowest of those became BH* + I*, so this minimum may be a high and short-lived one, whose energy is no guide to how strongly the face binds it.", "rev-vdW-DF2": -3.27, "r²SCAN+rVV10": -3.5, "optB88-vdW": -3.14, "RPBE": -2.54}, {"member": "Mo(321)", "rev-vdW-DF2": -3.19, "r²SCAN+rVV10": -3.39, "optB88-vdW": -3.03, "RPBE": -2.28}], "agreement": {"margin": 0.05, "all methods but RPBE": {"on_each_member's_sign": {"agree": 3, "disagree": 0}, "on_each_pair's_order": {"agree": 3, "disagree": 0}}, "all methods": {"on_each_member's_sign": {"agree": 3, "disagree": 0}, "on_each_pair's_order": {"agree": 3, "disagree": 0}}, "r²SCAN+rVV10 against rev-vdW-DF2": {"on_each_member's_sign": {"agree": 3, "disagree": 0}, "on_each_pair's_order": {"agree": 3, "disagree": 0}, "mean_difference": -0.243, "mean_absolute_difference_as_percent_of_the_mean_size": 9.0, "mean_absolute_difference_in_changes_between_members_as_percent_of_their_mean_size": 6.1}, "optB88-vdW against rev-vdW-DF2": {"on_each_member's_sign": {"agree": 3, "disagree": 0}, "on_each_pair's_order": {"agree": 3, "disagree": 0}, "mean_difference": 0.127, "mean_absolute_difference_as_percent_of_the_mean_size": 4.7, "mean_absolute_difference_in_changes_between_members_as_percent_of_their_mean_size": 4.3}, "RPBE against rev-vdW-DF2": {"on_each_member's_sign": {"agree": 3, "disagree": 0}, "on_each_pair's_order": {"agree": 3, "disagree": 0}, "mean_difference": 0.81, "mean_absolute_difference_as_percent_of_the_mean_size": 30.0, "mean_absolute_difference_in_changes_between_members_as_percent_of_their_mean_size": 11.0}}}]}